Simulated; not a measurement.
{"material": "Pd₂B on β-Ga₂O₃(010)", "family": "contacts to zinc oxide and gallium oxide", "design": {"semiconductor": "beta-Ga2O3", "face": "(010)", "contact": "Pd2B"}, "name": "Pd₂B on β-Ga₂O₃(010)", "semiconductor": "beta-Ga2O3", "semiconductor_face": "(010)", "contact": "Pd2B", "contact_structure": "relaxed from COD 1511294", "contact_space_group": "Pnnm", "spin": "none, so any magnetic order is left out", "terminating_element": null, "segregated_element": null, "method": "Periodic cells of alternating semiconductor and contact, each with two interfaces and its own orientation of the contact, which takes the strain. The learned potential PET-MAD chose each cell's endings and arrangement. The DFT code then relaxed all but the semiconductor's middle in r²SCAN (PAW, 480 eV). A barrier joins r²SCAN's Fermi level to the bulk's HSE06 band edges through the electrostatic potential in that middle. It and the interface energy are means of the cell's two interfaces. The interface energy is against the bulk semiconductor and the strained contact, whose strain energy is the learned potential's, at the chemical potentials given, which are in the middle of any range that is left free, and against the pure element for any added atoms. That with no reservoir has each cell at the potentials that favour it least, of those that the two crystals allow. A relaxation has settled once its forces are under 0.12 eV/Å and the next step promises under 0.03 eV, or once they are under 0.35 eV/Å and two steps have gained under 0.03 eV.", "check_against_measurements": {"summary": "This method failed its comparison with measurements on such contacts. Against published electron barriers of 28 contacts on ZnO and β-Ga₂O₃, it was 0.57 eV off (root mean square), and 0.28 eV too low on average. The difference between two contacts was 0.75 eV off, which is worse than the 0.25 eV of predicting none, as it makes barriers vary with the metal far more than measured ones do. Compounds and interface energies are unchecked. That comparison came before the search was made to favour stoichiometric faces, and a rerun of most of its cases was still worse than predicting none. The calculated gaps of ZnO and β-Ga₂O₃ are only 2.50 and 4.19 eV, against a measured 3.35 (as quoted in Allen's thesis, University of Canterbury, 2008) and 4.88 (as quoted by Mock et al., Physical Review B 96, 245205, 2017), so hole barriers are probably too low. So these values are this method's, and aren't known to be a real contact's.", "properties": {}}, "notes": ["with one cell, the barrier is that of the arrangement found, and another search could give a different one", "every interface is clean and at 0 K; the search lets the outer 3 to 4 Å of each crystal mix, which for a reactive metal can take up most or all of the contact, as that may be only 11 Å thick", "the search is short and can miss the lowest arrangement, and the barriers have no image lowering or band bending", "the k-mesh is shifted to leave out the zone's centre, so states at a band's very edge aren't sampled; a negative barrier means that the Fermi level lies in the band, and its size is rough", "in choosing the cells, any more or less O than a stoichiometric face has was priced at whichever end of the semiconductor's range of chemical potentials favours it least"], "caution": "Some of these results are doubtful; see the notes after them.", "electron_barrier_eV": 0.85, "hole_barrier_eV": 3.34, "hse06_band_gap_eV": 4.19, "interface_energy_J_per_m2": 1.27, "interface_energy_with_no_reservoir_J_per_m2": 1.3, "values_are": "means over the cells", "cells_without_a_result": 0, "barrier_standard_error_eV": 0.41, "barrier_standard_error_is": "from the difference between a cell's two interfaces", "chemical_potentials_against_the_elements_eV": {"Ga": -2.61, "O": -1.74, "Pd": -0.21, "B": -0.43}, "cells": [{"contact_face": "(111)", "contact_strains_percent": [6.0, -0.1], "area_angstrom2": 69.1, "formula": "B20Ga64O96Pd41", "electron_barrier_eV": 0.85, "hole_barrier_eV": 3.34, "interface_energy_J_per_m2": 1.27, "rough_electron_barriers_at_the_semiconductors_upper_and_lower_faces_from_the_field_in_its_middle_eV": [0.44, 1.26], "k_mesh": [6, 2, 1], "largest_force_eV_per_angstrom": 0.073, "relaxation_settled": true, "thickest_mixed_layer_angstrom": 0.0, "contact_atoms": 61, "contact_atoms_over_3.6_angstrom_from_the_semiconductors": 35, "structure_from_the_learned_potential": {"lattice_angstrom": [[5.808, 0.0, 0.0], [2.884, 11.902, 0.0], [-2.026, -2.332, 36.48]], "species": ["Pd", "Pd", "Pd", "Pd", "B", "B", "Pd", "Pd", "Pd", "Pd", "Pd", "Pd", "Pd", "Pd", "B", "Pd", "B", "B", "Ga", "Ga", "O", "O", "O", "Ga", "O", "O", "Ga", "O", "O", "O", "O", "Ga", "O", "Ga", "O", "O", "Ga", "Ga", "Ga", "Ga", "O", "O", "O", "Ga", "O", "O", "O", "Ga", "O", "O", "O", "O", "Ga", "O", "O", "Ga", "Ga", "Ga", "Ga", "Ga", "Ga", "Ga", "O", "O", "O", "O", "O", "O", "Ga", "Ga", "Ga", "Ga", "O", "O", "O", "O", "O", "O", "Ga", "Ga", "Ga", "Ga", "O", "O", "O", "O", "O", "O", "Ga", "Ga", "Ga", "Ga", "O", "O", "O", "O", "O", "O", "Ga", "Ga", "Ga", "Ga", "O", "O", "O", "O", "O", "O", "Ga", "Ga", "Ga", "Ga", "O", "O", "O", "O", "O", "O", "Ga", "Ga", "Ga", "Ga", "O", "O", "O", "O", "O", "O", "Ga", "Ga", "Ga", "Ga", "O", "O", "O", "O", "O", "O", "Ga", "Ga", "Ga", "Ga", "O", "O", "O", "O", "O", "O", "O", "Ga", "Ga", "O", "O", "Ga", "Ga", "O", "O", "O", "Ga", "Ga", "O", "O", "Ga", "O", "Ga", "O", "O", "O", "O", "O", "O", "Ga", "O", "Ga", "O", "Ga", "Ga", "O", "B", "B", "B", "Pd", "Pd", "Pd", "Pd", "Pd", "Pd", "Pd", "Pd", "B", "B", "Pd", "Pd", "Pd", "Pd", "B", "B", "Pd", "Pd", "Pd", "Pd", "B", "B", "Pd", "Pd", "Pd", "Pd", "B", "B", "Pd", "Pd", "Pd", "Pd", "B", "B", "Pd", "Pd", "Pd", "Pd", "B", "B"], "cartesian_positions_angstrom": [[6.653, 7.385, -16.648], [5.018, 1.391, -16.599], [7.375, 10.278, -16.479], [5.879, 4.441, -16.497], [4.786, 7.905, -15.704], [3.224, 1.845, -15.591], [1.311, 2.244, -15.017], [2.373, 5.312, -14.971], [2.835, 8.324, -14.767], [3.405, 0.054, -14.486], [3.386, 11.335, -14.447], [4.099, 3.308, -14.456], [4.866, 6.335, -14.415], [5.768, 9.011, -14.33], [2.988, 6.716, -13.47], [6.433, 4.251, -13.43], [2.933, 9.673, -13.241], [1.193, 2.28, -12.914], [4.815, 0.517, -12.586], [4.916, 11.252, -12.442], [5.843, 6.016, -12.217], [2.407, 2.117, -12.213], [2.846, 6.292, -12.221], [2.935, 4.068, -12.178], [5.91, 1.953, -12.101], [5.976, 9.791, -12.002], [5.733, 7.876, -11.998], [2.893, 9.626, -11.959], [4.405, 0.016, -10.808], [4.431, 11.868, -10.731], [4.141, 4.096, -10.725], [5.778, 4.956, -10.7], [1.565, 3.964, -10.613], [7.293, 9.996, -10.569], [7.094, 7.996, -10.555], [4.53, 7.901, -10.543], [2.901, 7.143, -10.555], [1.415, 1.877, -10.493], [4.376, 1.048, -9.241], [4.339, 10.812, -9.199], [2.82, 2.074, -9.172], [2.731, 9.942, -9.121], [5.962, 1.963, -9.112], [2.971, 4.104, -9.109], [5.928, 9.854, -9.094], [5.823, 5.896, -9.114], [2.845, 6.028, -9.107], [5.724, 7.822, -9.015], [4.315, 0.07, -7.668], [4.385, 11.85, -7.653], [4.182, 3.989, -7.616], [1.582, 3.863, -7.62], [5.803, 4.846, -7.6], [7.118, 8.024, -7.582], [4.491, 7.93, -7.558], [2.892, 7.039, -7.561], [7.326, 10.044, -7.575], [1.361, 1.869, -7.557], [4.345, 10.839, -6.093], [4.349, 1.058, -6.097], [2.989, 4.056, -6.062], [5.714, 7.836, -6.041], [2.733, 9.962, -6.088], [5.951, 1.955, -6.083], [5.93, 9.852, -6.09], [2.765, 2.051, -6.1], [2.841, 5.984, -6.073], [5.849, 5.897, -6.092], [5.802, 4.873, -4.557], [2.89, 7.029, -4.557], [7.328, 10.013, -4.557], [1.364, 1.888, -4.557], [4.192, 3.996, -4.557], [4.5, 7.906, -4.557], [1.58, 3.888, -4.557], [7.111, 8.013, -4.557], [4.309, 0.045, -4.557], [4.382, 11.857, -4.557], [4.339, 10.824, -3.038], [4.352, 1.078, -3.038], [2.982, 4.062, -3.038], [5.709, 7.839, -3.038], [2.729, 9.947, -3.038], [5.962, 1.955, -3.038], [5.926, 9.839, -3.038], [2.766, 2.062, -3.038], [2.847, 5.996, -3.038], [5.844, 5.906, -3.038], [5.802, 4.873, -1.519], [2.89, 7.029, -1.519], [7.328, 10.013, -1.519], [1.364, 1.888, -1.519], [4.192, 3.996, -1.519], [4.5, 7.906, -1.519], [1.58, 3.888, -1.519], [7.111, 8.013, -1.519], [4.309, 0.045, -1.519], [4.382, 11.857, -1.519], [4.339, 10.824, 0.0], [4.352, 1.078, 0.0], [2.982, 4.062, 0.0], [5.709, 7.839, 0.0], [2.729, 9.947, 0.0], [5.962, 1.955, 0.0], [5.926, 9.839, 0.0], [2.766, 2.062, 0.0], [2.847, 5.996, 0.0], [5.844, 5.906, 0.0], [5.802, 4.873, 1.519], [2.89, 7.029, 1.519], [7.328, 10.013, 1.519], [1.364, 1.888, 1.519], [4.192, 3.996, 1.519], [4.5, 7.906, 1.519], [1.58, 3.888, 1.519], [7.111, 8.013, 1.519], [4.309, 0.045, 1.519], [4.382, 11.857, 1.519], [4.339, 10.824, 3.038], [4.352, 1.078, 3.038], [2.982, 4.062, 3.038], [5.709, 7.839, 3.038], [2.729, 9.947, 3.038], [5.962, 1.955, 3.038], [5.926, 9.839, 3.038], [2.766, 2.062, 3.038], [2.847, 5.996, 3.038], [5.844, 5.906, 3.038], [5.802, 4.873, 4.557], [2.89, 7.029, 4.557], [7.328, 10.013, 4.557], [1.364, 1.888, 4.557], [4.192, 3.996, 4.557], [4.5, 7.906, 4.557], [1.58, 3.888, 4.557], [7.111, 8.013, 4.557], [4.309, 0.045, 4.557], [4.382, 11.857, 4.557], [4.341, 10.831, 6.072], [4.334, 1.061, 6.086], [2.965, 4.065, 6.015], [5.725, 7.841, 6.047], [2.723, 9.966, 6.114], [5.951, 1.928, 6.094], [5.93, 9.853, 6.108], [2.75, 2.049, 6.089], [2.862, 6.001, 6.095], [5.843, 5.904, 6.104], [1.529, 3.878, 7.542], [1.348, 1.851, 7.577], [7.324, 10.055, 7.606], [7.146, 8.024, 7.581], [4.193, 3.916, 7.543], [5.762, 4.861, 7.616], [2.922, 7.054, 7.606], [4.538, 7.92, 7.618], [4.392, 11.829, 7.634], [4.284, 0.09, 7.683], [2.902, 4.08, 8.914], [5.794, 7.745, 9.052], [2.871, 5.969, 9.085], [2.672, 2.098, 9.099], [4.423, 10.776, 9.135], [5.982, 9.79, 9.153], [4.293, 1.211, 9.156], [5.96, 1.94, 9.165], [2.746, 10.088, 9.185], [5.734, 5.809, 9.214], [7.17, 7.873, 10.408], [1.63, 4.015, 10.532], [4.354, 7.94, 10.553], [7.432, 9.703, 10.642], [3.96, 3.937, 10.62], [1.296, 1.979, 10.684], [4.776, 11.796, 10.681], [2.723, 6.691, 10.807], [5.636, 4.939, 10.868], [4.154, 0.674, 10.949], [3.082, -0.027, 11.418], [2.8, 4.137, 11.424], [4.654, 8.075, 11.832], [5.427, 1.863, 12.63], [7.326, 10.761, 12.776], [6.444, 7.843, 12.822], [2.918, 5.622, 12.979], [2.316, 2.683, 13.026], [5.829, 5.197, 13.179], [4.465, 11.638, 13.1], [3.675, 8.794, 13.435], [6.261, 3.248, 13.803], [7.533, 9.184, 14.085], [3.634, 0.708, 14.825], [4.322, 3.58, 14.855], [4.882, 6.862, 15.025], [5.781, 9.689, 15.091], [3.314, 5.54, 15.107], [4.668, 11.663, 15.08], [1.544, 4.437, 15.331], [2.778, 10.63, 15.386], [1.986, 7.454, 15.369], [0.659, 1.635, 15.338], [4.557, 1.951, 16.209], [5.989, 7.978, 16.382], [2.735, 2.41, 17.204], [4.091, 8.449, 17.275], [3.423, 5.402, 17.191], [4.789, 11.404, 17.178], [1.586, 4.382, 17.383], [2.966, 10.376, 17.439], [5.55, 3.364, 17.534], [6.939, 9.33, 17.704], [6.249, 6.31, 17.646], [4.737, 0.376, 17.634], [2.913, 0.814, 18.611], [4.378, 6.777, 18.559], [0.989, 1.173, 19.37], [2.477, 7.194, 19.465], [1.766, 4.186, 19.402], [3.088, 10.056, 19.491], [5.634, 3.101, 19.558], [7.076, 9.049, 19.81]]}, "structure_relaxed_in_r2scan": {"lattice_angstrom": [[5.808, 0.0, 0.0], [2.884, 11.902, 0.0], [-2.088, -2.311, 36.498]], "species": ["Pd", "Pd", "Pd", "Pd", "B", "B", "Pd", "Pd", "Pd", "Pd", "Pd", "Pd", "Pd", "Pd", "B", "Pd", "B", "B", "Ga", "Ga", "O", "O", "O", "Ga", "O", "O", "Ga", "O", "O", "O", "O", "Ga", "O", "Ga", "O", "O", "Ga", "Ga", "Ga", "Ga", "O", "O", "O", "Ga", "O", "O", "O", "Ga", "O", "O", "O", "O", "Ga", "O", "O", "Ga", "Ga", "Ga", "Ga", "Ga", "Ga", "Ga", "O", "O", "O", "O", "O", "O", "Ga", "Ga", "Ga", "Ga", "O", "O", "O", "O", "O", "O", "Ga", "Ga", "Ga", "Ga", "O", "O", "O", "O", "O", "O", "Ga", "Ga", "Ga", "Ga", "O", "O", "O", "O", "O", "O", "Ga", "Ga", "Ga", "Ga", "O", "O", "O", "O", "O", "O", "Ga", "Ga", "Ga", "Ga", "O", "O", "O", "O", "O", "O", "Ga", "Ga", "Ga", "Ga", "O", "O", "O", "O", "O", "O", "Ga", "Ga", "Ga", "Ga", "O", "O", "O", "O", "O", "O", "Ga", "Ga", "Ga", "Ga", "O", "O", "O", "O", "O", "O", "O", "Ga", "Ga", "O", "O", "Ga", "Ga", "O", "O", "O", "Ga", "Ga", "O", "O", "Ga", "O", "Ga", "O", "O", "O", "O", "O", "O", "Ga", "O", "Ga", "O", "Ga", "Ga", "O", "B", "B", "B", "Pd", "Pd", "Pd", "Pd", "Pd", "Pd", "Pd", "Pd", "B", "B", "Pd", "Pd", "Pd", "Pd", "B", "B", "Pd", "Pd", "Pd", "Pd", "B", "B", "Pd", "Pd", "Pd", "Pd", "B", "B", "Pd", "Pd", "Pd", "Pd", "B", "B", "Pd", "Pd", "Pd", "Pd", "B", "B"], "cartesian_positions_angstrom": [[6.669, 7.374, -16.674], [5.004, 1.311, -16.706], [7.39, 10.234, -16.493], [5.976, 4.48, -16.529], [4.844, 7.959, -15.726], [3.188, 1.829, -15.632], [1.276, 2.255, -15.0], [2.516, 5.187, -14.905], [2.882, 8.33, -14.834], [3.451, 0.068, -14.512], [3.44, 11.317, -14.486], [4.351, 3.158, -14.671], [4.943, 6.391, -14.441], [5.804, 9.064, -14.329], [3.05, 6.696, -13.522], [6.452, 4.308, -13.382], [2.958, 9.692, -13.271], [1.223, 2.392, -12.896], [4.905, 0.511, -12.628], [4.958, 11.303, -12.465], [5.876, 6.041, -12.141], [2.431, 2.238, -12.189], [2.849, 6.407, -12.27], [3.437, 3.883, -12.495], [5.96, 1.973, -12.08], [5.952, 9.8, -11.973], [5.73, 7.891, -11.974], [2.86, 9.6, -11.995], [4.433, 0.023, -10.827], [4.467, 11.918, -10.733], [4.133, 4.122, -10.752], [5.786, 4.973, -10.637], [1.451, 3.909, -10.408], [7.306, 10.005, -10.589], [7.093, 8.02, -10.513], [4.513, 7.929, -10.52], [2.893, 7.145, -10.588], [1.393, 1.948, -10.479], [4.359, 1.023, -9.246], [4.349, 10.855, -9.221], [2.818, 2.064, -9.133], [2.738, 9.984, -9.123], [5.951, 1.895, -9.064], [2.934, 4.108, -9.168], [5.933, 9.878, -9.074], [5.795, 5.939, -9.063], [2.832, 6.037, -9.124], [5.71, 7.856, -9.018], [4.302, 0.058, -7.652], [4.387, 11.85, -7.637], [4.158, 4.015, -7.636], [1.567, 3.866, -7.557], [5.792, 4.85, -7.593], [7.117, 8.033, -7.561], [4.48, 7.943, -7.54], [2.89, 7.031, -7.58], [7.336, 10.043, -7.586], [1.361, 1.872, -7.558], [4.348, 10.836, -6.102], [4.348, 1.056, -6.107], [2.979, 4.056, -6.093], [5.714, 7.843, -6.057], [2.73, 9.973, -6.074], [5.952, 1.941, -6.061], [5.933, 9.853, -6.058], [2.766, 2.049, -6.072], [2.84, 5.992, -6.07], [5.835, 5.904, -6.076], [5.802, 4.873, -4.557], [2.89, 7.029, -4.557], [7.328, 10.013, -4.557], [1.364, 1.888, -4.557], [4.192, 3.996, -4.557], [4.5, 7.906, -4.557], [1.58, 3.888, -4.557], [7.111, 8.013, -4.557], [4.309, 0.045, -4.557], [4.382, 11.857, -4.557], [4.339, 10.824, -3.038], [4.352, 1.078, -3.038], [2.982, 4.062, -3.038], [5.709, 7.839, -3.038], [2.729, 9.947, -3.038], [5.962, 1.955, -3.038], [5.926, 9.839, -3.038], [2.766, 2.062, -3.038], [2.847, 5.996, -3.038], [5.844, 5.906, -3.038], [5.802, 4.873, -1.519], [2.89, 7.029, -1.519], [7.328, 10.013, -1.519], [1.364, 1.888, -1.519], [4.192, 3.996, -1.519], [4.5, 7.906, -1.519], [1.58, 3.888, -1.519], [7.111, 8.013, -1.519], [4.309, 0.045, -1.519], [4.382, 11.857, -1.519], [4.339, 10.824, 0.0], [4.352, 1.078, 0.0], [2.982, 4.062, 0.0], [5.709, 7.839, 0.0], [2.729, 9.947, 0.0], [5.962, 1.955, 0.0], [5.926, 9.839, 0.0], [2.766, 2.062, 0.0], [2.847, 5.996, 0.0], [5.844, 5.906, 0.0], [5.802, 4.873, 1.519], [2.89, 7.029, 1.519], [7.328, 10.013, 1.519], [1.364, 1.888, 1.519], [4.192, 3.996, 1.519], [4.5, 7.906, 1.519], [1.58, 3.888, 1.519], [7.111, 8.013, 1.519], [4.309, 0.045, 1.519], [4.382, 11.857, 1.519], [4.339, 10.824, 3.038], [4.352, 1.078, 3.038], [2.982, 4.062, 3.038], [5.709, 7.839, 3.038], [2.729, 9.947, 3.038], [5.962, 1.955, 3.038], [5.926, 9.839, 3.038], [2.766, 2.062, 3.038], [2.847, 5.996, 3.038], [5.844, 5.906, 3.038], [5.802, 4.873, 4.557], [2.89, 7.029, 4.557], [7.328, 10.013, 4.557], [1.364, 1.888, 4.557], [4.192, 3.996, 4.557], [4.5, 7.906, 4.557], [1.58, 3.888, 4.557], [7.111, 8.013, 4.557], [4.309, 0.045, 4.557], [4.382, 11.857, 4.557], [4.342, 10.832, 6.081], [4.335, 1.059, 6.099], [2.965, 4.062, 6.03], [5.728, 7.838, 6.065], [2.721, 9.975, 6.094], [5.958, 1.915, 6.083], [5.93, 9.852, 6.08], [2.752, 2.048, 6.061], [2.862, 5.997, 6.077], [5.839, 5.9, 6.093], [1.533, 3.887, 7.522], [1.35, 1.853, 7.591], [7.33, 10.046, 7.61], [7.143, 8.008, 7.546], [4.196, 3.937, 7.532], [5.768, 4.876, 7.63], [2.916, 7.034, 7.611], [4.539, 7.886, 7.607], [4.392, 11.829, 7.625], [4.295, 0.091, 7.679], [2.906, 4.066, 8.926], [5.79, 7.743, 9.066], [2.854, 5.958, 9.076], [2.688, 2.1, 9.044], [4.426, 10.77, 9.136], [5.975, 9.773, 9.088], [4.308, 1.219, 9.162], [5.978, 1.939, 9.162], [2.753, 10.072, 9.15], [5.743, 5.807, 9.223], [7.187, 7.901, 10.374], [1.641, 4.003, 10.534], [4.377, 7.912, 10.547], [7.419, 9.739, 10.636], [3.963, 3.949, 10.61], [1.299, 1.944, 10.729], [4.836, 11.763, 10.666], [2.686, 6.67, 10.826], [5.647, 4.919, 10.899], [4.134, 0.78, 10.96], [3.172, -0.104, 11.372], [2.812, 4.213, 11.425], [4.658, 8.074, 11.823], [5.408, 1.887, 12.613], [7.319, 10.767, 12.802], [6.448, 7.845, 12.849], [2.932, 5.637, 13.003], [2.354, 2.732, 13.029], [5.856, 5.216, 13.207], [4.468, 11.708, 13.089], [3.701, 8.814, 13.404], [6.271, 3.248, 13.804], [7.546, 9.181, 14.098], [3.632, 0.734, 14.812], [4.368, 3.598, 14.892], [4.84, 6.898, 15.001], [5.782, 9.717, 15.091], [3.293, 5.531, 15.103], [4.684, 11.635, 15.065], [1.55, 4.411, 15.34], [2.805, 10.588, 15.367], [1.976, 7.472, 15.371], [0.641, 1.597, 15.29], [4.559, 1.94, 16.21], [5.967, 7.964, 16.349], [2.768, 2.461, 17.257], [4.136, 8.494, 17.321], [3.344, 5.482, 17.193], [4.742, 11.478, 17.16], [1.568, 4.352, 17.387], [2.969, 10.36, 17.434], [5.606, 3.239, 17.572], [6.963, 9.265, 17.68], [6.188, 6.265, 17.588], [4.683, 0.315, 17.595], [2.92, 0.834, 18.634], [4.366, 6.776, 18.557], [0.965, 1.179, 19.348], [2.452, 7.25, 19.462], [1.689, 4.282, 19.429], [2.989, 10.116, 19.507], [5.675, 3.152, 19.642], [7.004, 9.063, 19.784]]}}], "notes_on_the_results": {"notes": ["the valence edge is the highest level on the k-mesh, without spin–orbit coupling, so the gap and the hole barrier may be a little over this method's converged values"]}, "run_times": ["structure search with the learned potential PET-MAD (221 atoms): 666 s on 16 vCPUs (Intel Xeon).", "r²SCAN relaxation (221 atoms): 703 s on 16 vCPUs (AMD EPYC).", "r²SCAN single point (221 atoms): 1,222 s on 16 vCPUs (AMD EPYC)."]}